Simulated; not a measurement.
{"formula": "AcN2", "space_group": "C2/c", "property": "relaxed structure and formation energy", "method": {"name": "r²SCAN", "program": "dft", "known_error": "On compounds other than oxides and halides in our tests, it missed measured formation enthalpies by 0.06 eV per atom and volumes by 1.6% on average."}, "notes": ["A learned potential took the relaxation's first steps, and DFT finished it. No distortion of lower symmetry was looked for, except any that an order of spins or orbitals brings, so the crystal may be unstable against one.", "The values with spin–orbit coupling rest on a further run, with no atom moved. All the others leave it out.", "The hull is built from a list of measured and predicted phases of these elements, in the same method. Most of those were relaxed by a learned potential and then loosely by DFT, which in a few left the potential's cell as it was.", "The states at the Fermi level are averaged over about 0.1 eV.", "The formation energy is relative to fcc Ac and N₂ molecules.", "Our list of phases has no other structure of this formula, so none was compared.", "Actinium has no stable isotope, so this crystal is radioactive."], "structure": {"cell": {"a": 6.956, "b": 4.246, "c": 6.735, "beta": 103.53}, "sites": [["Ac", "4e", 0, 0.2084, 0.25], ["N", "8f", 0.1982, 0.3643, 0.9484]], "relaxed_in": "r²SCAN", "before_relaxation": {"source": "a calculated one from the Alexandria database", "space_group": "C2/c", "cell": {"a": 6.962, "b": 4.254, "c": 6.77, "beta": 103.63}, "sites": [["Ac", "4e", 0, 0.2103, 0.25], ["N", "8f", 0.1981, 0.3646, 0.948]]}}, "values": {"formation_energy_eV_per_atom": -0.937, "energy_above_hull_meV_per_atom": 0, "cohesive_energy_eV_per_atom": 5.3, "band_gap_eV": 0.0, "states_at_fermi_level_per_eV_per_atom": 0.55, "unenhanced_sommerfeld_coefficient_mJ_per_K2_per_mol_of_atoms": 1.29, "density_g_per_cm3": 8.76, "volume_Å3_per_atom": 16.11, "magnetic_order": "none", "formation_energy_with_spin_orbit_eV_per_atom": -0.927, "band_gap_with_spin_orbit_eV": 0.0, "states_at_fermi_level_with_spin_orbit_per_eV_per_atom": 0.55, "dimensions_of_bonding": 3, "is_polar": false, "nearest_neighbours_Å": {"N–N": 1.31, "Ac–N": 2.47}, "neighbours": {"Ac": "10 N at 2.47 to 2.96 Å and 12 Ac at 3.80 to 4.25 Å", "N": "1 N at 1.31 Å and 5 Ac at 2.47 to 2.96 Å"}, "lowest_mixture_of_other_formulas": [{"formula": "AcN", "space_group": "P6_3mc", "share_of_atoms": 0.667, "formation_energy_eV_per_atom": -1.291, "structure_is_from": "the Materials Project"}, {"formula": "N2", "space_group": "Pa-3", "share_of_atoms": 0.333, "formation_energy_eV_per_atom": -0.016, "structure_is_from": "the Materials Project"}], "energy_above_that_mixture_meV_per_atom": -71}, "notes_on_the_results": {"notes": ["Through its 10 N, Ac shares faces with 6 Ac, and edges with 10 Ac.", "The relaxed crystal is itself among the listed phases, one from Alexandria.", "No lower state came from starting with parallel or opposed spins. The first, coarse run had moments, which died in the relaxation."]}, "run_times": {"relaxation_and_ground_state": ["The learned potential PET-MAD, first guess at the structure, which DFT may not use (6 atoms): 11 s on 4 vCPUs (Intel Xeon).", "r²SCAN single point, 13 runs: from 8 s (6 atoms, 405 k-points, light settings) to 2.8 min (6 atoms, 405 k-points, spin-polarised, light settings) on 4 vCPUs, summing to 14 min.", "r²SCAN relaxation, 3 runs (6 atoms): from 62 s (1,008 k-points, 6 steps) to 17 min (405 k-points, spin-polarised, 10 steps) on 4 vCPUs, summing to 23 min.", "r²SCAN single point with band energies (6 atoms, 486 k-points, bands at 637 k-points): 2.0 min on 4 vCPUs (Intel Xeon Platinum 8259CL).", "r²SCAN single point with density of states (6 atoms, 196 k-points, 1,568-point k-mesh for the density of states): 33 s on 4 vCPUs (Intel Xeon Platinum 8488C).", "r²SCAN+SOC single point with density of states (6 atoms, 196 k-points, 1,568-point k-mesh for the density of states): 3.9 min on 4 vCPUs (Intel Xeon Platinum 8488C).", "Together these used 2.9 vCPU-hours."]}}